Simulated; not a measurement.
{"formula": "FeS2", "space_group": "Pa-3", "property": "the elastic constants, and the bulk, shear and Young's moduli", "method": {"name": "small strains, starting from the crystal as relaxed in revTPSS", "program": "VASP 6.6.1", "run_in": "revTPSS", "as_run": ["VASP strained the relaxed crystal, in revTPSS."], "in_general": "The cell is strained slightly along each independent direction, its atoms are relaxed, and the elastic constants are read from the stresses, in the ground state's own method and magnetic order. The moduli are Hill's means for a dense polycrystal at 0 K. They say how a perfect crystal gives at first, and nothing of when it yields or breaks. Our DFT code, VASP or ABINIT gives the forces and stresses, and our own scripts fit the constants to them. Outside our DFT code they also relax the atoms, and they correct VASP's stress for its cutoff."}, "notes": ["VASP strained the relaxed crystal, in revTPSS."], "structure": {"cell": {"a": 5.374}, "sites": [["Fe", "4a", 0, 0, 0], ["S", "8c", 0.383, 0.383, 0.383]], "relaxed_in": "revTPSS", "starting_structure": "a measured one from the Crystallography Open Database"}, "values": {"bulk_modulus_in_GPa": 161, "shear_modulus_in_GPa": 143, "Young's_modulus_in_GPa": 330}, "notes_on_the_results": {"notes": ["Elastic constants in GPa (atoms relaxed under strains of about 1%): C₁₁ = 417, C₁₂ = 33.1, C₄₄ = 117.", "A polycrystal, by Hill's mean: bulk modulus 161 GPa, shear modulus 143 GPa, Young's modulus 330 GPa, Poisson's ratio 0.16."]}, "run_times": {"this_calculation": ["The learned potential PET-OMat, finite-difference Hessian to precondition DFT's relaxation, 2 runs (12 atoms): 10 to 11 s each on 4 vCPUs (Intel Xeon).", "VASP, revTPSS relaxation in a fixed cell for the elastic constants, 2 runs (12 atoms, 432 k-points, 3 steps): 15 to 20 min each on 16 vCPUs (AMD EPYC).", "Together these used 9.5 vCPU-hours."]}}